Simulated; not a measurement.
{"material": "amorphous La₃₉Sc₃₁Al₃₀ oxide", "family": "amorphous high-κ oxides", "design": {"base": "La", "second": "Al", "second_percent": 30, "third": "Sc", "third_percent": 31, "fourth": null, "fourth_percent": 0, "nitrogen": 0}, "nominal_atomic_percent": {"Al": 12.0, "La": 15.6, "O": 60.0, "Sc": 12.4}, "method": "The learned potential PET-MAD-S 1.6 cooled 6 melts of about 100 atoms (starting temperature 3500 to 4200 K) at 76 to 92 K/ps, with its pressure corrected to DFT's, to 45% of their starting temperature, and then to 300 K in a few ps. r²SCAN+rVV10 then relaxed each glass's atoms and volume at 0 K. Springs kept the hot anions from pairing. So fast a quench leaves more disorder than a real glass has, and the composition may really crystallise or unmix. VASP then calculated the cells in r²SCAN+rVV10 at one k-point, without spin. A cell counts as relaxed if no force is over 0.15 eV/Å. A learned potential proposes how the ions follow a strain or a field, and directions in which it slides are pinned. That can leave one cell's modulus a fifth too high. The moduli are Voigt's averages, an upper bound. Neighbours are counted within 1.32 times the cation's usual distance to its three nearest anions, and their means are over the cations. The mean bond length averages each kind of bond's median. The formation energy is from the elements' crystals and molecules, whose runs had their own cutoff and k-meshes, with no correction. The electrons' responses are plain r²SCAN's. The spectrum is of independent electrons on a finer mesh, with the empty bands raised by HSE06's shift. Tauc's line is fitted where α is 30,000 to 200,000 per cm, and no gap is given where it ends well below the cells' lowest transitions. The index is at 633 nm, from ε∞ in a finite field, with that spectrum's dispersion.", "check_against_measurements": {"summary": "Against measurements on dense films and bulk glasses of oxides and oxynitrides, this method's mean error, and its root-mean-square error in a change, were: density 1% low and 5% (45 cases); Young's modulus 18% low and 21% (29 cases); index 1% high and 3% (34 cases); dielectric constant κ 3% low and 37% (76 cases); Tauc gap 13% low and 23% (31 cases, and 1 with no value). Over amorphous materials of all sorts, they were 1% high and 2% for 50 bond lengths, and 1% high and 13% for 53 coordination numbers. No formation energy or thermal conductivity was compared.", "properties": {"density": {"bar": "met", "least_change_taken_as_resolved": "12%"}, "Young's modulus": {"bar": "missed, with an error in a change of 21% (23% among films), against a bar of 11% and 64% for predicting no change", "least_change_taken_as_resolved": "26%"}, "refractive index": {"bar": "missed, with an error in a change of 4.1% among films, against a bar of 3.5% and 19% for predicting no change", "least_change_taken_as_resolved": "7%"}, "dielectric constant κ": {"bar": "missed, with an error in a change of 37% (45% among films), against a bar of 15% and 90% for predicting no change", "least_change_taken_as_resolved": "57%"}, "Tauc gap": {"bar": "missed, with an error in a change of 23%, against a bar of 9% and 39% for predicting no change", "least_change_taken_as_resolved": "26%"}, "mean bond length": {"bar": "missed, with an error in a change of 2.7% among films, against a bar of 2% and 22% for predicting no change", "least_change_taken_as_resolved": "4%"}, "mean coordination number": {"bar": "missed, with an error in a change of 13% (15% among films), against a bar of 10% and 69% for predicting no change", "least_change_taken_as_resolved": "17%"}}}, "known_limit": "In the comparison with measurements, five of nine films with much La or Zr had a calculated κ of 1.6 to 1.8 times the measured one, though two of LaLuO₃ had a third too little. So a rise in κ that comes from adding either may not be real.", "density_g_per_cm3": {"mean": 4.69, "standard_error": 0.046, "cells": 6}, "youngs_modulus_gpa": {"mean": 100.082, "standard_error": 3.502, "cells": 5}, "refractive_index": {"mean": 1.946, "standard_error": 0.015, "cells": 4}, "static_dielectric_constant": {"mean": 18.541, "standard_error": 1.061, "cells": 4}, "tauc_gap_ev": {"mean": 5.41, "standard_error": 0.051, "cells": 4}, "mean_coordination": {"mean": 5.662, "standard_error": 0.029, "cells": 6}, "mean_bond_length_angstrom": {"mean": 2.211, "standard_error": 0.002, "cells": 6}, "formation_energy_ev_per_atom": {"mean": -3.595, "standard_error": 0.009, "cells": 6}, "reuss_lower_bound_on_youngs_modulus_gpa": 93.414, "neighbours": {"Al": {"O": {"number": 4.167, "median_distance_angstrom": 1.771}}, "La": {"O": {"number": 6.957, "median_distance_angstrom": 2.493}}, "O": {"Al": {"number": 0.833, "median_distance_angstrom": 1.771}, "La": {"number": 1.817, "median_distance_angstrom": 2.493}, "Sc": {"number": 1.125, "median_distance_angstrom": 2.082}}, "Sc": {"O": {"number": 5.473, "median_distance_angstrom": 2.082}}}, "spectrum": {"note": "Near and below the gap it includes the defect states that so fast a quench leaves.", "photon_energy_ev": [4.4, 4.9, 5.4, 5.9, 6.4, 6.9, 7.4, 7.9, 8.4], "epsilon_2": [0.0, 0.002, 0.05, 0.323, 1.18, 2.614, 3.784, 4.157, 4.188]}, "notes_on_the_results": {"remarks": ["Cell 6 gave no elastic constants. They came out unstable, which this method's noise can cause.", "HSE06's highest filled and lowest empty levels at Γ, which may be a defect's, lie 4.73, 5.31, 4.84, 5.11 eV apart in the cells. It puts the six levels on each side of the gap 1.18 eV further apart, on average, than r²SCAN does.", "Tauc's line is fitted to the cells' mean r²SCAN spectrum of independent electrons, raised by that much, where α is 30,000 to 200,000 cm⁻¹. α first reaches 10,000 cm⁻¹ at 5.55 eV and 100,000 cm⁻¹ at 6.25 eV.", "The cells' own indices are 1.934, 1.966, 1.909, 1.974, and those cells' mean density is 4.676 g/cm³."]}, "run_times": ["melt and quench on the learned potential PET-MAD-S 1.6 (with VASP's single points, to correct its pressure), 6 runs (100 atoms): 5,728 to 9,083 s each on 4 vCPUs (AMD EPYC).", "r²SCAN+rVV10 relaxation in VASP, 6 runs (100 atoms): 486 to 2,522 s each on 16 vCPUs (AMD EPYC).", "r²SCAN response to a field in VASP, 4 runs (100 atoms): 1,860 to 6,368 s each on 16 vCPUs (AMD EPYC, Intel Xeon).", "r²SCAN response to a field in VASP (again, by damped steps, as the Born charges had missed their sum rule) (100 atoms): 4,557 s on 16 vCPUs (AMD EPYC).", "r²SCAN+rVV10 force constants in VASP, 4 runs (100 atoms): 1,145 to 2,547 s each on 16 vCPUs (AMD EPYC).", "r²SCAN+rVV10 elastic constants in VASP, 5 runs (100 atoms): 1,548 to 2,441 s each on 16 vCPUs (AMD EPYC).", "HSE06 levels in VASP, 4 runs (100 atoms): 346 to 536 s each on 16 vCPUs (AMD EPYC).", "r²SCAN optical spectrum in VASP, 4 runs (100 atoms): 1,318 to 1,855 s each on 16 vCPUs (AMD EPYC, Intel Xeon).", "r²SCAN+rVV10 elastic constants in VASP, with no result: 1,377 s on 16 vCPUs (Intel Xeon)."]}